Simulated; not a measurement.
{"formula": "Ti2V2Ru", "space_group": "I4/mmm", "property": "surface energy and work function", "of": {"face": "(1 0 1)", "termination": "Ti, with V at 0.60 Å beneath it as cut"}, "method": {"name": "r²SCAN on a slab", "program": "dft", "known_error": "In our r²SCAN tests on four faces of Fe and Ni, work functions were 0.25 to 1.0 eV too low, and Fe's mean surface energy matched measurement; other magnets' are untested."}, "notes": ["The slab was started in the crystal's magnetic order, and no other was tried at the face.", "The surface stress is rough: in our test on one face of a metal, it went from 0.8 to 1.9 N/m with the mesh and the thickness.", "The moments are sizes, for each element's outermost atoms, however deep those lie. Each is within a sphere whose radius is about 0.4 of its atom's shortest bond, so a change in that bond at the face changes the value by that alone.", "The slab is bare and stoichiometric. A learned potential (PET-OMat) chose its cut and starting positions, from which r²SCAN relaxed it. A reconstruction may have been missed, and no other thickness was tried.", "The remaining notes are on the crystal's structure and ground state.", "r²SCAN can give a metal moments that are too large, or that the real one lacks, and can choose the wrong order.", "r²SCAN's large moments on V made several metals' volumes over 5% too large in our tests."], "caution": "The crystal's structure or ground state is in some doubt; see the notes after the results.", "structure": {"cell": {"a": 3.081, "c": 15.605}, "sites": [["Ti", "4e", 0, 0, 0.4026], ["V", "4e", 0, 0, 0.2027], ["Ru", "2a", 0, 0, 0]], "relaxed_in": "r²SCAN", "starting_structure": "a calculated one from the Alexandria database", "slab": {"atoms": 40, "thickness_A": 12.1, "surface_cell": {"a": 6.16, "b": 8.1, "gamma": 100.8}}}, "values": {"surface_energy_J_per_m2": 2.56, "work_function_eV": 3.43, "tensile_surface_stress_averaged_over_directions_N_per_m": 2.4, "outer_atoms_move_out_from_slab_middle_A": {"Ti": -0.18}, "moment_within_spheres_of_topmost_atoms_μB": {"V": 2.11}, "their_moment_within_spheres_in_the_crystal_μB": {"V": 1.52}}, "ground_state": {"method": "r²SCAN", "program": "dft", "energy_above_hull_meV_per_atom": 0, "magnetic_order": "antiferromagnetic"}, "notes_on_the_results": {"notes": ["The cut breaks 16.3 Ti–Ru (2.64 to 2.67 Å), 16.3 Ti–V (2.72 to 2.74 Å), 16.3 V–V (2.62 to 3.08 Å), 12.2 Ti–Ti (3.04 to 3.08 Å) and 4.1 Ru–Ru (3.08 Å) bonds per nm², for the two new faces together.", "Another cut of this face gives 2.51 J/m².", "The remaining notes are on the crystal's structure and ground state.", "In its magnetic order, a distortion strains the crystal by up to 0.8%, which is averaged out in the structure that is given."]}, "run_times": {"this_property": ["The learned potential PET-OMat, first guess at the structure, which DFT may not use (10 atoms): 11 s on 4 vCPUs (AMD EPYC).", "The learned potential PET-OMat, screening and relaxations of candidate slabs, 3 runs (at most 96 atoms): from 59 s (1 face) to 2.5 min (14 faces) on 16 vCPUs (AMD EPYC), summing to 4.6 min.", "r²SCAN relaxation in a fixed cell, 4 runs (spin-polarised, cell with vacuum): from 2.6 min (20 atoms, 81 k-points, 5 steps) to 7.5 min (40 atoms, 30 k-points, 9 steps) on 16 vCPUs (Intel Xeon), summing to 25 min.", "r²SCAN single point, 7 runs (spin-polarised): from 55 s (10 atoms, 1,521 k-points) to 5.9 min (40 atoms, 63 k-points, cell with vacuum) on 16 vCPUs (Intel Xeon), summing to 19 min.", "Together these used 13 vCPU-hours.", "These runs were for 4 cuts of its faces together."]}}